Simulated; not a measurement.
{"formula": "LaBO3", "space_group": "P-1", "property": "refractive index and optical absorption", "method": {"name": "r²SCAN by independent particles, moved to HSE06's gap, without excitons, local fields, phonons or spin–orbit coupling", "program": "dft", "known_error": "In our tests on 54 crystals with direct gaps over 1.2 eV, it missed the refractive index measured below the gap by 3% on average, while Abbe numbers were about a quarter too high, and absorption near the edge was often only half the measured."}, "notes": ["Local fields, which are strong in a molecule or a molecular ion, would lower the index most along its bonds, and can halve the birefringence. r²SCAN misplaces the f levels of La, so the transitions from or to them are unreliable.", "The onsets share the error of HSE06's gap. In our tests on 19 crystals other than halides to which it gave over 6 eV, HSE06 missed the measured gap, mostly an edge of absorption, by 0.65 eV on average, and was usually too narrow.", "Coordinates of k are in the reciprocal axes of the conventional cell.", "The remaining notes are on the crystal's structure and ground state.", "The gap in r²SCAN is typically 20 to 30% too narrow, by our tests."], "structure": {"cell": {"a": 6.488, "b": 6.656, "c": 6.654, "alpha": 95.72, "beta": 104.7, "gamma": 106.53}, "sites": [["La", "2i", 0.0565, 0.2005, 0.2843], ["La", "2i", 0.4522, 0.7418, 0.1713], ["B", "2i", -0.0135, 0.2654, 0.77], ["B", "2i", 0.486, 0.7538, 0.7235], ["O", "2i", 0.07, 0.5554, 0.2553], ["O", "2i", 0.1167, 0.8686, 0.1109], ["O", "2i", 0.1241, 0.1961, 0.672], ["O", "2i", 0.3523, 0.8575, 0.7899], ["O", "2i", 0.4127, 0.3589, 0.1394], ["O", "2i", 0.4522, 0.2233, 0.4558]], "relaxed_in": "r²SCAN", "starting_structure": "a calculated one from the Open Quantum Materials Database"}, "values": {"refractive_index_at_long_wavelengths": 1.79, "electronic_permittivity": 3.2, "refractive_index_at_589_nm": 1.81, "refractive_index_at_589_nm_by_polarisation": {"at 62° from b": 1.75, "at 24° from c": 1.83, "at 33° from b": 1.85}, "birefringence_at_long_wavelengths": 0.097, "birefringence_at_589_nm": 0.101, "abbe_number": 58, "onset_of_direct_absorption_at_1_per_μm_eV": 6.97, "onset_above_band_gap_eV": 0.14, "onset_of_direct_absorption_at_10_per_μm_eV": 7.17, "direct_absorption_at_589_nm_per_μm": 0, "efficiency_of_an_ideal_solar_cell_0.5_μm_thick_by_direct_absorption_percent": 0.0}, "measured": ["Measured on LaBO3 (Pnma): refractive index 1.8 (powder, at 589 nm, least principal value, grain immersion in white light).", "Measured on LaBO3 (Pnma): refractive index 1.8 (at 589 nm, least principal value).", "Measured on LaBO3 (Pnma): refractive index 1.856 (at 589 nm, middle principal value)."], "ground_state": {"method": "r²SCAN", "program": "dft", "energy_above_hull_meV_per_atom": 19, "magnetic_order": "none"}, "notes_on_the_results": {"notes": ["Every transition is moved up by 1.51 eV, which makes the least direct gap 6.83 eV, as in HSE06. That is also its band gap.", "The transition across r²SCAN's least direct gap, at a point near k = (0.09, 0.04, 0.08), is forbidden or nearly so: its Kane energy 2|p|²/m is under 0.01 eV. The first transition at that point whose mean Kane energy is 1 eV or more lies 1.62 eV higher.", "Some polarisation reaches 1 per μm at 6.94 eV, and at 7.06 eV all of them do, a spread of 0.11 eV. The first polarisation lies at 23° from a and the last at 44° from c, 80° apart.", "Up to 14 eV, the mean ε₂, smoothed by 0.1 eV, has a peak of 4.5 at 11.5 eV.", "The remaining notes are on the crystal's structure and ground state.", "The crystal lies 19 meV per atom above another structure of this formula, a measured one (COD 2208746) in space group Pnma."]}, "run_times": {"this_property": ["HSE06 single point with band energies (20 atoms, 3×3×3 k-mesh, bands at 9 k-points): 24 s on 16 vCPUs (AMD EPYC).", "r²SCAN single point with independent-particle optics (20 atoms, 96 k-points, 48-point k-mesh for the optics, 170 bands, k·p interpolation between the k-points): 38 s on 16 vCPUs (AMD EPYC).", "r²SCAN single point with independent-particle optics (20 atoms, 96 k-points, 1 k-point for the optics, 85 empty bands): 17 s on 16 vCPUs (AMD EPYC).", "Together these used 21 vCPU-minutes."]}}